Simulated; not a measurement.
{"material": "amorphous SiO₂/largely crystalline HfO₂ with an oxide layer of 75% Ac and 25% Mg", "family": "dipole layers between amorphous silica and largely crystalline hafnia", "design": {"dopant": "Mg", "codopant": "Ac", "share": 75}, "added_cations_1e14_per_cm2": {"Ac": 5.44, "Mg": 1.81}, "method": "Learned potentials made this structure. NEP89 quenched the two films, and PET-MAD relaxed them, and then, with every mass set to 25 u, melted the middle of the stack at 5000 K, held it at 3200 K for 4.5 ps, cooled it to 1400 K in 9 ps and then to 100 K, and relaxed it. r²SCAN at 500 eV (PAW, Γ point, dipole correction) then relaxed it for up to 12 steps, towards 0.12 eV/Å. Atoms tagged 0 stayed where the potentials put them, and those tagged 2 moved as one body. The undoped stacks' and crystalline oxides' values were calculated beforehand in the DFT code, with the same PAW files. A threshold shift is the vacuum step of a blank, which is the same stack with a layer of HfO₂, less this stack's.", "check_against_measurements": "This method missed its check: for six elements, differences between mean shifts were 0.32 V off, where 0.25 was allowed and predicting no change gives 0.44. That supports a large change's direction, and not its size. The other quantities are unchecked. No measured shift was compared for Ac.", "limits": "There is no silicon channel, gate metal or fixed charge, and the layer was put at the interface by hand. The potentials have no explicit long-range electrostatics. PET-MAD's energies favour large dipoles more than r²SCAN's do, so it probably exaggerates differences between layers. The slab's free faces can set its gap. The melt's height is fixed by an assumed volume for each oxide, which the added thickness mostly repeats.", "note": "This is one small glass. Its step scatters from glass to glass by 0.6 to 1.2 V, depending on the layer, so only the mean of many is a prediction. A state's shares are as the DFT code divides it among the atoms, and another division would give other shares.", "zero_of_the_shifts": "The blank only adds HfO₂ to HfO₂, which should shift nothing, yet its vacuum step lies 0.26 ± 0.05 V from that of the stack with no layer, for an unknown cause. So the zero of these shifts is unsure by about that much, and those from the blank were mostly more negative than the measured ones.", "threshold_shift_of_all_cells_V": {"mean": -0.437, "standard_error": 0.076, "cells": 127, "mean_from_the_stack_with_no_layer": -0.168}, "r2SCAN": {"vacuum_step_hafnia_less_silica_eV": -0.274, "slab_gap_eV": 3.634, "highest_filled_state_shares": {"O": 0.89, "Si": 0.0, "Hf": 0.01, "Mg": 0.01, "Ac": 0.08}, "lowest_empty_state_shares": {"O": 0.7, "Si": 0.17, "Hf": 0.02, "Mg": 0.01, "Ac": 0.1}, "threshold_shift_V": -0.494, "largest_force_left_eV_per_angstrom": 0.153, "dopants": {"Ac": {"effective_coordination_number": 4.8, "oxygen_bond_angstrom": 2.49, "share_of_its_oxygens_on_Si": 0.67, "share_of_its_oxygens_on_Hf": 0.37}, "Mg": {"effective_coordination_number": 4.13, "oxygen_bond_angstrom": 1.99, "share_of_its_oxygens_on_Si": 0.25, "share_of_its_oxygens_on_Hf": 0.62}}, "Si_O_Si_bridges": 40, "oxygens_on_one_Si": 16, "O_O_bonds": 0}, "structure_from_the_learned_potentials": {"cell_angstrom": [10.5, 10.5, 30.0], "elements": "O Si Si O O Si Si O O Si O O O O O O Si Si O O O O O Si O O O O O Si O O Si Si Si O O O O O Si O Si O O Si O Si O O O O O O Si Si Si O Si O Si O O O O O Si Si Si O O O O O Hf O O O O O Hf O Hf O Hf O O O O Hf O O O O O Hf O Hf Hf O Hf O O Hf Hf O O O O Hf O O Hf O O Hf Hf O Hf Hf O Hf Hf O O O Hf O O O O Hf O Hf O O Hf Hf O O O O O O O Mg Ac O Mg Ac O Ac O O O Ac O O O Ac O Ac O", "tags": "1000100101101101111100110000111110100111001011001001100111001011001001112222122121212212112222211222212112121122122112121111112121122112221111111111111111111111111", "positions_angstrom": [[3.164, 0.983, 10.038], [0.858, 0.258, 6.789], [0.683, 7.931, 6.442], [0.767, 7.976, 8.072], [7.327, 5.318, 12.101], [5.648, 7.048, 6.696], [1.409, 3.101, 6.855], [2.516, 3.228, 16.154], [6.904, 7.275, 5.644], [0.713, 0.386, 13.231], [10.001, 9.806, 12.829], [8.52, 2.298, 8.317], [2.005, 0.088, 12.232], [4.422, 7.217, 9.895], [2.857, 6.079, 8.161], [4.412, 1.357, 12.328], [1.859, 4.547, 16.849], [7.633, 4.644, 13.647], [0.734, 7.486, 12.613], [2.301, 8.51, 9.757], [10.346, 3.455, 6.596], [1.143, 9.414, 5.908], [9.521, 8.574, 17.186], [10.198, 8.454, 11.898], [4.306, 6.373, 6.04], [8.108, 4.556, 7.096], [7.948, 8.412, 7.728], [8.141, 2.042, 5.844], [8.818, 7.591, 11.76], [7.806, 2.62, 9.752], [0.64, 4.187, 11.746], [2.136, 6.001, 10.568], [7.659, 6.63, 11.185], [8.178, 8.204, 6.108], [5.257, 8.395, 10.603], [1.36, 10.481, 8.312], [1.685, 6.778, 5.914], [0.731, 1.875, 10.504], [6.208, 9.368, 9.693], [2.059, 4.729, 18.452], [8.206, 0.493, 6.398], [6.148, 6.028, 7.844], [10.363, 2.743, 11.56], [6.993, 0.261, 7.492], [2.942, 4.798, 12.836], [3.461, 0.326, 11.552], [1.627, 2.932, 8.442], [8.802, 3.104, 6.921], [10.365, 9.141, 10.375], [5.395, 8.51, 7.426], [6.852, 3.969, 9.347], [8.941, 3.037, 10.862], [4.384, 9.438, 11.5], [9.749, 0.4, 6.912], [2.838, 5.842, 6.567], [2.126, 2.212, 9.792], [2.192, 4.666, 11.446], [9.216, 4.523, 13.76], [6.639, 9.308, 8.161], [1.596, 1.596, 6.222], [8.894, 10.101, 17.231], [2.412, 4.269, 6.282], [6.334, 7.558, 11.453], [6.764, 1.718, 10.532], [9.667, 7.594, 5.918], [8.064, 9.692, 5.403], [2.859, 6.994, 9.522], [0.899, 9.18, 9.163], [7.376, 5.182, 8.413], [7.999, 6.158, 9.632], [10.453, 1.842, 12.898], [2.901, 3.46, 10.568], [4.638, 6.564, 22.786], [4.308, 8.313, 24.597], [3.159, 10.064, 24.171], [7.116, 4.814, 24.55], [7.544, 10.096, 16.407], [9.561, 8.317, 24.594], [7.159, 10.067, 22.591], [1.032, 2.525, 18.759], [0.495, 1.314, 23.064], [0.744, 10.048, 19.013], [5.752, 4.813, 23.072], [0.202, 4.642, 16.783], [3.162, 3.063, 24.168], [1.864, 4.819, 24.547], [6.364, 4.833, 20.749], [7.165, 6.558, 22.589], [6.704, 3.284, 13.525], [7.342, 10.083, 20.504], [4.635, 3.064, 22.778], [4.634, 10.067, 22.786], [9.886, 6.567, 22.781], [1.863, 1.314, 24.537], [9.56, 4.819, 24.597], [2.146, 10.046, 20.511], [0.772, 8.316, 20.954], [8.415, 6.564, 24.174], [5.75, 1.316, 23.076], [9.558, 1.31, 24.592], [8.413, 3.065, 24.179], [8.938, 6.22, 19.242], [1.91, 3.068, 22.585], [2.249, 3.13, 20.378], [4.848, 4.805, 19.147], [7.165, 3.064, 22.593], [3.79, 3.075, 19.007], [9.886, 3.068, 22.789], [0.736, 1.298, 20.974], [9.999, 1.354, 19.363], [9.879, 10.064, 22.776], [7.119, 8.314, 24.543], [10.422, 4.84, 18.852], [1.91, 10.061, 22.584], [1.914, 6.564, 22.584], [7.361, 2.945, 20.449], [7.384, 6.717, 20.465], [4.304, 1.318, 24.597], [4.747, 8.426, 19.196], [3.162, 6.563, 24.172], [3.443, 4.864, 20.749], [4.728, 1.275, 19.198], [2.244, 6.545, 20.415], [4.862, 8.352, 17.032], [0.778, 4.772, 20.779], [6.98, 5.458, 14.864], [0.5, 4.818, 23.07], [3.298, 8.319, 20.707], [1.866, 8.316, 24.541], [6.368, 8.612, 14.515], [8.667, 10.174, 18.888], [8.413, 10.063, 24.173], [7.116, 1.318, 24.552], [10.067, 8.274, 19.252], [6.022, 8.354, 20.932], [4.306, 4.81, 24.592], [0.499, 8.318, 23.066], [5.748, 8.315, 23.072], [8.51, 1.27, 20.774], [6.01, 1.32, 20.916], [6.257, 6.848, 18.866], [8.557, 8.384, 20.637], [4.466, 1.211, 17.157], [3.44, 10.062, 18.871], [0.868, 6.818, 18.894], [5.552, 10.199, 16.384], [5.341, 3.386, 11.584], [9.876, 0.896, 17.155], [3.811, 6.675, 16.924], [5.1, 3.089, 15.778], [6.035, 10.087, 18.951], [7.091, 7.354, 16.284], [3.714, 6.647, 18.908], [6.221, 2.949, 18.83], [5.601, 0.959, 14.847], [0.724, 5.644, 14.094], [1.196, 0.344, 14.725], [4.978, 5.086, 17.152], [2.36, 5.849, 15.967], [1.889, 0.921, 16.877], [9.064, 3.334, 19.375], [6.713, 10.406, 13.296], [3.252, 1.317, 20.666]]}, "structure_after_r2SCAN": {"cell_angstrom": [10.5, 10.5, 30.0], "elements": "O Si Si O O Si Si O O Si O O O O O O Si Si O O O O O Si O O O O O Si O O Si Si Si O O O O O Si O Si O O Si O Si O O O O O O Si Si Si O Si O Si O O O O O Si Si Si O O O O O Hf O O O O O Hf O Hf O Hf O O O O Hf O O O O O Hf O Hf Hf O Hf O O Hf Hf O O O O Hf O O Hf O O Hf Hf O Hf Hf O Hf Hf O O O Hf O O O O Hf O Hf O O Hf Hf O O O O O O O Mg Ac O Mg Ac O Ac O O O Ac O O O Ac O Ac O", "tags": "1000100101101101111100110000111110100111001011001001100111001011001001112222122121212212112222211222212112121122122112121111112121122112221111111111111111111111111", "positions_angstrom": [[3.173, 0.941, 9.996], [0.858, 0.258, 6.789], [0.683, 7.931, 6.442], [0.767, 7.976, 8.072], [7.417, 5.413, 12.096], [5.648, 7.048, 6.696], [1.409, 3.101, 6.855], [2.397, 3.99, 16.084], [6.904, 7.275, 5.644], [0.734, 0.481, 13.226], [10.052, 9.877, 12.828], [8.52, 2.298, 8.317], [2.062, 0.214, 12.272], [4.448, 7.26, 9.86], [2.857, 6.079, 8.161], [4.532, 1.381, 12.198], [1.807, 5.284, 16.877], [7.741, 4.88, 13.685], [0.847, 7.632, 12.49], [2.275, 8.49, 9.764], [10.346, 3.455, 6.596], [1.143, 9.414, 5.908], [9.375, 9.33, 17.139], [10.228, 8.558, 11.863], [4.306, 6.373, 6.04], [8.108, 4.556, 7.096], [7.948, 8.412, 7.728], [8.141, 2.042, 5.844], [8.889, 7.651, 11.69], [7.902, 2.693, 9.79], [0.84, 4.172, 11.83], [2.194, 5.986, 10.571], [7.718, 6.699, 11.148], [8.178, 8.204, 6.108], [5.27, 8.436, 10.619], [1.36, 10.481, 8.312], [1.685, 6.778, 5.914], [0.796, 1.904, 10.517], [6.191, 9.417, 9.677], [1.992, 5.482, 18.483], [8.206, 0.493, 6.398], [6.148, 6.028, 7.844], [10.446, 2.819, 11.539], [6.993, 0.261, 7.492], [3.267, 4.781, 12.703], [3.516, 0.348, 11.537], [1.627, 2.932, 8.442], [8.802, 3.104, 6.921], [10.35, 9.264, 10.345], [5.395, 8.51, 7.426], [6.852, 3.969, 9.347], [9.111, 3.27, 10.746], [4.307, 9.406, 11.469], [9.749, 0.4, 6.912], [2.838, 5.842, 6.567], [2.179, 2.197, 9.772], [2.36, 4.635, 11.409], [9.325, 4.84, 13.81], [6.639, 9.308, 8.161], [1.596, 1.596, 6.222], [8.817, 10.886, 17.11], [2.412, 4.269, 6.282], [6.376, 7.581, 11.394], [6.992, 1.781, 10.695], [9.667, 7.594, 5.918], [8.064, 9.692, 5.403], [2.887, 7.001, 9.531], [0.899, 9.18, 9.163], [7.376, 5.182, 8.413], [8.028, 6.169, 9.595], [10.392, 1.897, 12.86], [3.008, 3.447, 10.477], [4.619, 7.376, 22.709], [4.289, 9.125, 24.52], [3.141, 10.876, 24.094], [7.098, 5.626, 24.474], [7.514, 10.958, 16.205], [9.542, 9.128, 24.517], [7.141, 10.879, 22.514], [1.065, 3.226, 18.681], [0.477, 2.126, 22.987], [0.681, 10.814, 18.915], [5.734, 5.625, 22.995], [0.148, 5.383, 16.796], [3.144, 3.875, 24.091], [1.846, 5.631, 24.47], [6.337, 5.629, 20.687], [7.147, 7.37, 22.512], [6.891, 3.471, 13.603], [7.299, 10.906, 20.408], [4.617, 3.876, 22.701], [4.615, 10.878, 22.709], [9.868, 7.379, 22.704], [1.844, 2.126, 24.46], [9.542, 5.631, 24.52], [2.075, 10.859, 20.426], [0.722, 9.122, 20.878], [8.397, 7.376, 24.097], [5.732, 2.128, 22.999], [9.54, 2.122, 24.515], [8.395, 3.877, 24.102], [8.859, 7.026, 19.17], [1.891, 3.88, 22.508], [2.228, 3.958, 20.276], [4.828, 5.687, 19.083], [7.147, 3.876, 22.516], [3.816, 3.927, 18.977], [9.867, 3.88, 22.712], [0.669, 2.059, 20.893], [9.964, 2.15, 19.241], [9.861, 10.876, 22.699], [7.1, 9.126, 24.466], [10.343, 5.667, 18.813], [1.891, 10.873, 22.507], [1.896, 7.375, 22.507], [7.331, 3.743, 20.353], [7.338, 7.537, 20.411], [4.286, 2.13, 24.52], [4.685, 9.221, 19.126], [3.144, 7.375, 24.095], [3.422, 5.722, 20.686], [4.671, 2.099, 19.158], [2.19, 7.36, 20.337], [4.837, 9.113, 16.989], [0.728, 5.584, 20.728], [7.003, 5.717, 14.854], [0.482, 5.63, 22.993], [3.252, 9.118, 20.641], [1.848, 9.128, 24.464], [6.572, 8.998, 14.417], [8.573, 11.02, 18.762], [8.395, 10.875, 24.096], [7.098, 2.13, 24.475], [10.007, 9.077, 19.155], [5.982, 9.165, 20.858], [4.288, 5.622, 24.514], [0.481, 9.129, 22.989], [5.73, 9.127, 22.995], [8.477, 2.071, 20.678], [5.98, 2.135, 20.849], [6.164, 7.598, 18.853], [8.508, 9.213, 20.535], [4.409, 2.002, 17.172], [3.374, 10.856, 18.817], [0.802, 7.62, 18.817], [5.511, 10.953, 16.501], [5.417, 3.499, 11.663], [9.849, 1.649, 17.039], [3.739, 7.485, 16.824], [5.213, 3.794, 15.792], [5.968, 10.891, 18.869], [7.03, 7.799, 16.222], [3.62, 7.459, 18.804], [6.24, 3.712, 18.714], [5.376, 1.546, 14.87], [0.918, 5.828, 14.01], [1.163, 0.522, 14.74], [4.992, 5.945, 17.071], [2.291, 6.578, 15.982], [1.88, 1.598, 16.758], [9.048, 4.133, 19.307], [6.901, 11.063, 13.561], [3.199, 2.133, 20.604]]}, "run_times": ["melt and quench of 2 cells with the learned potential PET-MAD, 64 runs (163 atoms): 2,132 to 4,833 s each on 4 vCPUs (AMD EPYC, Intel Xeon).", "r²SCAN relaxation, 127 runs (163 atoms): 269 to 2,180 s each on 16 vCPUs (AMD EPYC, Intel Xeon).", "HSE06 single point, 4 runs (163 atoms): 701 to 1,604 s each on 16 vCPUs (AMD EPYC, Intel Xeon)."]}